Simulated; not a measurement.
{"material": "amorphous Zr₇₅Sr₁₉La₆ oxide", "family": "amorphous high-κ oxides", "design": {"base": "Zr", "second": "La", "second_percent": 6, "third": "Sr", "third_percent": 19, "fourth": null, "fourth_percent": 0, "nitrogen": 0}, "nominal_atomic_percent": {"La": 2.16, "O": 64.03, "Sr": 6.83, "Zr": 26.98}, "method": "One cell of this glass, which learned potentials quenched from the melt and DFT then relaxed. One cell's values scatter about the glass's. Springs kept the hot anions from pairing. So fast a quench leaves more disorder than a real glass has, and the composition may really crystallise or unmix. VASP then calculated the cells in r²SCAN+rVV10 at one k-point, without spin. A cell counts as relaxed if no force is over 0.15 eV/Å. A learned potential proposes how the ions follow a strain or a field, and directions in which it slides are pinned. That can leave one cell's modulus a fifth too high. The moduli are Voigt's averages, an upper bound. Neighbours are counted within 1.32 times the cation's usual distance to its three nearest anions, and their means are over the cations. The mean bond length averages each kind of bond's median. The formation energy is from the elements' crystals and molecules, whose runs had their own cutoff and k-meshes, with no correction. The electrons' responses are plain r²SCAN's. The spectrum is of independent electrons on a finer mesh, with the empty bands raised by HSE06's shift. Tauc's line is fitted where α is 30,000 to 200,000 per cm, and no gap is given where it ends well below the cells' lowest transitions. The index is at 633 nm, from ε∞ in a finite field, with that spectrum's dispersion.", "check_against_measurements": {"summary": "Against measurements on dense films and bulk glasses of oxides and oxynitrides, this method's mean error, and its root-mean-square error in a change, were: density 1% low and 5% (45 cases); Young's modulus 18% low and 21% (29 cases); index 1% high and 3% (34 cases); dielectric constant κ 3% low and 37% (76 cases); Tauc gap 13% low and 23% (31 cases, and 1 with no value). Over amorphous materials of all sorts, they were 1% high and 2% for 50 bond lengths, and 1% high and 13% for 53 coordination numbers. No formation energy or thermal conductivity was compared.", "properties": {"density": {"bar": "met", "least_change_taken_as_resolved": "12%"}, "Young's modulus": {"bar": "missed, with an error in a change of 21% (23% among films), against a bar of 11% and 64% for predicting no change", "least_change_taken_as_resolved": "26%"}, "refractive index": {"bar": "missed, with an error in a change of 4.1% among films, against a bar of 3.5% and 19% for predicting no change", "least_change_taken_as_resolved": "7%"}, "dielectric constant κ": {"bar": "missed, with an error in a change of 37% (45% among films), against a bar of 15% and 90% for predicting no change", "least_change_taken_as_resolved": "57%"}, "Tauc gap": {"bar": "missed, with an error in a change of 23%, against a bar of 9% and 39% for predicting no change", "least_change_taken_as_resolved": "26%"}, "mean bond length": {"bar": "missed, with an error in a change of 2.7% among films, against a bar of 2% and 22% for predicting no change", "least_change_taken_as_resolved": "4%"}, "mean coordination number": {"bar": "missed, with an error in a change of 13% (15% among films), against a bar of 10% and 69% for predicting no change", "least_change_taken_as_resolved": "17%"}}}, "known_limit": "In the comparison with measurements, five of nine films with much La or Zr had a calculated κ of 1.6 to 1.8 times the measured one, though two of LaLuO₃ had a third too little. So a rise in κ that comes from adding either may not be real.", "atoms_in_the_cell": {"La": 2, "O": 64, "Sr": 7, "Zr": 27}, "density_g_per_cm3": 5.245, "youngs_modulus_gpa": 123.068, "mean_coordination": 6.25, "mean_bond_length_angstrom": 2.241, "formation_energy_ev_per_atom": -3.643, "static_dielectric_constant": 20.061, "refractive_index": 2.076, "tauc_gap_ev": 5.309, "bulk_modulus_gpa": 101.844, "shear_modulus_gpa": 47.385, "electronic_dielectric_constant": 4.169, "hse06_gap_between_levels_at_gamma_ev": 5.16, "failures": [], "structure_from_the_learned_potential": {"cubic_cell_side_angstrom": 11.171, "positions_angstrom": {"La": [[9.826, 9.364, 5.428], [8.699, 5.902, 2.76]], "O": [[10.38, 6.614, 9.993], [7.183, 8.054, 9.848], [0.188, 3.293, 6.198], [2.733, 2.151, 5.672], [2.406, 6.202, 10.349], [3.312, 9.716, 7.476], [4.955, 9.309, 5.508], [8.621, 1.784, 4.61], [7.557, 4.99, 10.838], [8.417, 2.938, 7.814], [1.196, 4.379, 1.906], [2.963, 10.525, 1.804], [3.258, 10.697, 9.948], [10.703, 6.493, 1.687], [10.115, 2.416, 11.066], [6.053, 10.408, 0.089], [5.631, 6.998, 0.665], [0.402, 2.23, 3.749], [4.623, 1.035, 3.655], [4.278, 4.356, 3.702], [9.166, 8.061, 7.554], [4.39, 1.219, 0.49], [5.629, 4.288, 6.231], [8.762, 0.357, 8.916], [10.256, 5.856, 7.041], [1.134, 8.599, 9.58], [10.312, 0.521, 6.183], [9.56, 3.529, 2.561], [1.808, 10.777, 4.579], [8.561, 8.01, 1.353], [9.62, 9.41, 10.076], [4.284, 1.736, 8.204], [10.965, 5.288, 4.284], [6.004, 10.194, 8.495], [1.476, 6.557, 7.568], [0.758, 8.938, 1.098], [8.066, 10.304, 6.731], [0.787, 8.241, 3.747], [5.81, 9.21, 2.492], [6.669, 7.714, 6.657], [7.743, 10.059, 4.066], [4.336, 4.274, 0.881], [6.543, 1.724, 6.534], [2.896, 6.43, 1.887], [5.036, 4.74, 8.984], [5.29, 6.789, 4.08], [10.356, 10.616, 3.522], [6.411, 2.051, 9.629], [2.826, 4.515, 6.82], [8.997, 11.101, 1.089], [2.339, 3.89, 9.339], [7.465, 5.407, 8.142], [0.491, 9.213, 7.085], [6.694, 4.784, 2.451], [0.569, 0.643, 1.539], [8.317, 7.425, 4.674], [6.831, 1.188, 2.276], [1.463, 0.974, 7.594], [8.404, 4.698, 5.087], [4.552, 7.404, 9.228], [1.916, 2.528, 0.515], [3.986, 6.919, 6.791], [2.223, 6.039, 4.753], [0.722, 0.184, 10.086]], "Sr": [[6.421, 2.975, 4.27], [2.887, 2.582, 3.213], [9.486, 4.365, 9.476], [3.061, 8.284, 0.084], [6.526, 3.031, 0.646], [4.514, 0.43, 6.008], [2.429, 8.486, 5.554]], "Zr": [[6.797, 8.638, 0.701], [5.027, 8.555, 7.588], [5.107, 0.008, 2.074], [4.241, 5.429, 5.418], [1.131, 6.339, 2.931], [0.855, 5.207, 6.101], [3.247, 5.82, 8.56], [0.935, 1.151, 5.52], [0.016, 2.662, 1.613], [2.288, 0.578, 0.273], [4.937, 5.722, 2.263], [9.93, 3.39, 4.579], [6.397, 3.296, 7.912], [11.056, 7.555, 8.33], [2.503, 4.536, 0.259], [2.625, 2.633, 7.74], [0.967, 10.097, 2.769], [8.272, 6.273, 6.485], [1.657, 10.241, 8.521], [6.372, 6.113, 9.811], [6.431, 8.497, 4.53], [8.526, 0.333, 3.02], [5.204, 0.467, 9.771], [8.491, 1.121, 6.889], [8.1, 9.512, 8.612], [10.372, 7.994, 0.288], [9.931, 0.384, 10.593]]}}, "structure_relaxed_by_dft": {"cubic_cell_side_angstrom": 11.15, "positions_angstrom": {"La": [[9.828, 9.322, 5.397], [8.674, 5.881, 2.735]], "O": [[10.362, 6.565, 9.966], [7.163, 8.058, 9.834], [0.182, 3.28, 6.175], [2.717, 2.162, 5.646], [2.396, 6.2, 10.337], [3.3, 9.694, 7.468], [4.952, 9.298, 5.516], [8.607, 1.768, 4.637], [7.593, 5.007, 10.859], [8.408, 2.927, 7.787], [1.188, 4.375, 1.903], [2.946, 10.527, 1.809], [3.237, 10.694, 9.914], [10.692, 6.458, 1.665], [10.018, 2.369, 11.078], [6.008, 10.408, 0.095], [5.654, 7.008, 0.685], [0.391, 2.216, 3.716], [4.634, 1.05, 3.655], [4.274, 4.356, 3.705], [9.146, 8.026, 7.521], [4.357, 1.24, 0.489], [5.658, 4.334, 6.23], [8.727, 0.334, 8.898], [10.245, 5.848, 7.0], [1.123, 8.578, 9.574], [10.306, 0.501, 6.205], [9.506, 3.5, 2.563], [1.838, 10.761, 4.56], [8.573, 7.968, 1.341], [9.621, 9.355, 10.019], [4.293, 1.767, 8.182], [10.948, 5.273, 4.267], [5.993, 10.198, 8.483], [1.478, 6.522, 7.578], [0.787, 8.893, 1.111], [8.035, 10.268, 6.682], [0.741, 8.241, 3.762], [5.805, 9.21, 2.489], [6.657, 7.7, 6.667], [7.742, 10.046, 4.035], [4.338, 4.268, 0.876], [6.512, 1.729, 6.521], [2.898, 6.429, 1.893], [5.038, 4.739, 8.999], [5.274, 6.809, 4.059], [10.359, 10.653, 3.544], [6.41, 2.068, 9.623], [2.843, 4.51, 6.801], [8.91, 10.931, 1.073], [2.322, 3.888, 9.323], [7.471, 5.392, 8.161], [0.492, 9.167, 7.054], [6.676, 4.77, 2.459], [0.506, 0.611, 1.488], [8.302, 7.412, 4.666], [6.828, 1.201, 2.269], [1.482, 0.959, 7.556], [8.377, 4.683, 5.073], [4.549, 7.394, 9.236], [1.876, 2.519, 0.51], [3.972, 6.924, 6.794], [2.226, 6.053, 4.748], [0.694, 0.19, 10.039]], "Sr": [[6.413, 2.97, 4.27], [2.893, 2.579, 3.201], [9.484, 4.326, 9.464], [3.089, 8.274, 0.085], [6.559, 3.041, 0.658], [4.493, 0.43, 5.992], [2.45, 8.487, 5.523]], "Zr": [[6.825, 8.669, 0.709], [5.015, 8.552, 7.595], [5.089, 0.022, 2.058], [4.247, 5.44, 5.41], [1.124, 6.335, 2.93], [0.869, 5.199, 6.089], [3.253, 5.818, 8.553], [0.921, 1.141, 5.492], [11.147, 2.653, 1.617], [2.257, 0.575, 0.258], [4.924, 5.726, 2.251], [9.894, 3.39, 4.587], [6.384, 3.295, 7.903], [11.03, 7.526, 8.311], [2.497, 4.522, 0.256], [2.617, 2.633, 7.717], [0.969, 10.082, 2.762], [8.244, 6.253, 6.481], [1.633, 10.214, 8.491], [6.378, 6.109, 9.825], [6.429, 8.495, 4.528], [8.522, 0.334, 3.0], [5.187, 0.491, 9.754], [8.464, 1.11, 6.861], [8.081, 9.484, 8.566], [10.376, 7.95, 0.277], [9.886, 0.34, 10.587]]}}, "run_times": ["melt and quench on the learned potential PET-MAD-S 1.6 (with VASP's single points, to correct its pressure), 6 runs (98 to 100 atoms): 10,811 to 11,096 s each on 4 vCPUs (AMD EPYC).", "r²SCAN+rVV10 relaxation in VASP, 6 runs (98 to 100 atoms): 529 to 1,384 s each on 16 vCPUs (AMD EPYC, Intel Xeon).", "r²SCAN response to a field in VASP, 4 runs (100 atoms): 1,997 to 4,477 s each on 16 vCPUs (AMD EPYC, Intel Xeon).", "r²SCAN+rVV10 force constants in VASP, 4 runs (100 atoms): 585 to 996 s each on 16 vCPUs (AMD EPYC).", "r²SCAN+rVV10 elastic constants in VASP, 6 runs (98 to 100 atoms): 1,057 to 2,048 s each on 16 vCPUs (AMD EPYC, Intel Xeon).", "HSE06 levels in VASP, 4 runs (100 atoms): 374 to 1,035 s each on 16 vCPUs (AMD EPYC, Intel Xeon).", "r²SCAN optical spectrum in VASP, 4 runs (100 atoms): 812 to 1,694 s each on 16 vCPUs (AMD EPYC, Intel Xeon).", "r²SCAN response to a field in VASP (again, by damped steps, as the Born charges had missed their sum rule) (100 atoms): 5,058 s on 16 vCPUs (AMD EPYC)."]}